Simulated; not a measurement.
{"formula": "MgFeIr4Ga2", "space_group": "P4/mmm", "property": "surface energy and work function", "of": {"face": "(1 0 1)", "terminations": ["half a plane of Ir, with 2 Ga at 0.85 Å, 2 Ir at 1.72 Å and MgFe at 2.59 Å beneath it as cut", "half a plane of Ir, with MgFe at 0.85 Å, 2 Ir at 1.72 Å and 2 Ga at 2.59 Å beneath it as cut"]}, "method": {"name": "r²SCAN on a slab", "program": "dft", "known_error": "In our r²SCAN tests on four faces of Fe and Ni, work functions were 0.25 to 1.0 eV too low, and Fe's mean surface energy matched measurement; other magnets' are untested."}, "notes": ["The slab was started in the crystal's magnetic order, and no other was tried at the face.", "The surface stress is rough: in our test on one face of a metal, it went from 0.8 to 1.9 N/m with the mesh and the thickness.", "The moments are sizes, for each element's outermost atoms, however deep those lie. Each is within a sphere whose radius is about 0.4 of its atom's shortest bond, so a change in that bond at the face changes the value by that alone.", "The cut leaves half of one plane on each side, and a face that ends in a whole plane can have very different values.", "The cut breaks 18.9 Ir–Ga (2.59 to 2.64 Å), 18.9 Ir–Ir (3.02 to 3.11 Å), 12.6 Mg–Ir (2.64 Å), 9.5 Fe–Ga (3.02 Å), 9.5 Mg–Ga (3.02 Å) and 6.3 Fe–Ir (2.59 Å) bonds per nm², for the two new faces together.", "The slab's two sides differ, so its energy and stress are their means, and any pair of numbers is in the order of the terminations.", "The slab is bare and stoichiometric. A learned potential (PET-OMat) chose its cut and starting positions, from which r²SCAN relaxed it, with its middle held. A reconstruction may have been missed, and no other thickness was tried.", "The values leave out spin–orbit coupling.", "The remaining notes are on the crystal's structure and ground state.", "r²SCAN can give a metal moments that are too large, or that the real one lacks, and can choose the wrong order."], "values": {"mean_surface_energy_J_per_m2": 2.48, "work_function_eV": [4.83, 4.47], "mean_tensile_surface_stress_averaged_over_directions_N_per_m": 2.5, "outer_atoms_move_out_from_slab_middle_A": [{"Ir": -0.3}, {"Ir": -0.31}], "moment_within_spheres_of_topmost_atoms_μB": [{"Fe": 3.23}, {"Fe": 3.29}], "their_moment_within_spheres_in_the_crystal_μB": [{"Fe": 3.39}, {"Fe": 3.39}]}, "structure": {"cell": {"a": 4.276, "c": 6.046}, "sites": [["Mg", "1a", 0, 0, 0], ["Fe", "1d", 0.5, 0.5, 0.5], ["Ir", "4i", 0, 0.5, 0.257], ["Ga", "1b", 0, 0, 0.5], ["Ga", "1c", 0.5, 0.5, 0]], "relaxed_in": "r²SCAN", "starting_structure": "a calculated one from the Open Quantum Materials Database", "slab": {"atoms": 24, "thickness_A": 10.5, "surface_cell": {"a": 4.28, "b": 7.41, "gamma": 90.0}}}, "ground_state": {"method": "r²SCAN", "program": "dft", "energy_above_hull_meV_per_atom": 0, "magnetic_order": "ferromagnetic"}, "notes_on_the_results": {"notes": ["Another cut of this face gives 2.53 J/m², as the mean of its two sides.", "Another cut of this face gives 2.52 J/m²."]}, "run_times": {"this_property": ["The learned potential PET-OMat, first guess at the structure, which DFT may not use (8 atoms): 6 s on 4 vCPUs (AMD EPYC).", "The learned potential PET-OMat, screening and relaxations of candidate slabs, 4 runs (at most 96 atoms): from 19 s (1 face) to 1.9 min (13 faces) on 16 vCPUs, summing to 3.2 min.", "r²SCAN relaxation in a fixed cell, 6 runs (spin-polarised, cell with vacuum): from 69 s (24 atoms, 54 k-points, 4 steps) to 5.0 min (48 atoms, 25 k-points, 5 steps) on 16 vCPUs (Intel Xeon), summing to 13 min.", "r²SCAN single point, 11 runs (spin-polarised): from 16 s (8 atoms, 1,872 k-points) to 6.2 min (48 atoms, 56 k-points, cell with vacuum) on 16 vCPUs (Intel Xeon), summing to 22 min.", "Together these used 10 vCPU-hours.", "These runs were for 6 cuts of its faces together."]}}